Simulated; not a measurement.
{"formula": "Sr2NdTaO6", "space_group": "P2_1/c", "property": "point defect", "of": {"defect": "Ta vacancy"}, "method": {"name": "r²SCAN supercell at one k-point, searched from several starting structures in PBEsol, corrected for its size, and set against HSE06's band edges", "program": "VASP 6.6.1, with our DFT code for the band edges and the permittivity, and pydefect 0.10.1 for the correction"}, "notes": ["Charges from +3 to −5 were calculated, in a supercell of 80 atoms whose images lie 11.7 Å apart. There, at one mean-value k-point, away from Γ, VASP relaxed 80 defect structures with PBEsol, and then, with r²SCAN, the best at each charge that the defect held. A relaxation stops, often at its first step in the second functional, once it is predicted to gain under 4 meV more in the first or 8 meV in the second, and that gain is counted. One that runs out of steps may have up to 50 meV left. The size correction (after Kumagai and Oba) uses a static permittivity of 27 to 36 by axis.", "The remaining notes are on the crystal's structure and ground state.", "Nd is calculated as trivalent, with its 4f electrons held in the core, so their moment and levels are left out. Its PAW file is pslibrary's, regenerated with an added f projector that was set by agreement with VASP.", "The gap in r²SCAN is usually too narrow, but the 4f levels that are left out, above all Pr's and Tb's, can really lie inside a wide gap, and make the real one narrower still.", "The ground state's values with spin–orbit coupling are our DFT code's without it, plus the changes that VASP finds in r²SCAN, since our DFT code can't add it with our PAW files that hold 4f electrons in the core."], "caution": "Some of these results are doubtful; see the notes after them.", "values": {"host_band_gap_eV": 5.27, "stable_charges": null, "transition_levels": [{"charges": "+3/+2", "above_valence_band_eV": 1.32, "below_conduction_band_eV": 3.95}, {"charges": "+2/+1", "above_valence_band_eV": null, "below_conduction_band_eV": null}, {"charges": "+1/0", "above_valence_band_eV": null, "below_conduction_band_eV": null}, {"charges": "0/-1", "above_valence_band_eV": 1.68, "below_conduction_band_eV": 3.6}, {"charges": "-1/-3", "above_valence_band_eV": 2.04, "below_conduction_band_eV": 3.23}, {"charges": "-3/-5", "above_valence_band_eV": 2.36, "below_conduction_band_eV": 2.91}], "formation_energy_with_fermi_level_at_valence_band_top_eV": {"+3": 2.87, "+2": 4.18, "+1": null, "0": 7.4, "-1": 9.08, "-3": 13.17, "-5": 17.89}, "formation_energy_with_fermi_level_in_mid_gap_eV": 4.71, "growth_for_these_energies": {"favours_the_defect": "most", "chemical_potentials_from_elements_at_0_K_eV": {"Ta": -9.99}, "in_equilibrium_with": ["O₂ gas at 1000 K and 1 bar", "solid Nd₂O₃ from the Materials Project", "solid SrO from the Materials Project"]}, "opposite_growth": {"chemical_potentials_from_elements_at_0_K_eV": {"Ta": 0.0}, "in_equilibrium_with": ["elemental Ta"], "adds_to_formation_energy_eV": 9.99}, "unpaired_electrons": {"+3": 2, "+2": 1, "+1": 0, "0": 1, "-1": 0, "-3": 0, "-5": 0}}, "structure": {"cell": {"a": 5.871, "b": 6.015, "c": 10.203, "beta": 124.82}, "sites": [["Sr", "4e", 0.2604, 0.0443, 0.7487], ["Nd", "2a", 0, 0, 0], ["Ta", "2d", 0.5, 0, 0.5], ["O", "4e", 0.1772, 0.0352, 0.2722], ["O", "4e", 0.2735, 0.6863, 0.0469], ["O", "4e", 0.3732, 0.2729, 0.555]], "relaxed_in": "r²SCAN", "starting_structure": "a measured one from the Crystallography Open Database"}, "ground_state": {"method": "r²SCAN", "program": "our DFT code", "energy_above_hull_meV_per_atom": 0, "magnetic_order_without_4f_moments": "none"}, "notes_on_the_results": {"notes": ["Aligned by the mean electrostatic potential, HSE06's valence-band top lies 0.75 eV below r²SCAN's, and its conduction-band bottom 0.28 eV above r²SCAN's, whose gap is 4.25 eV with the supercell's settings. These values leave out spin–orbit coupling, which narrows the ground state's gap by 0.06 eV. The 4f electrons of Nd are held in the core, so any band edge, level or trapping that they would bring is left out. Unless it is said below, a deep level stays put while those edges move, so its depth changes by that edge's shift.", "The level (−1/−3) is where those two charges cross, but the charge −2 may be stable between them, since its hole might trap itself in so polar a crystal, and no distortion that would trap it was calculated. The charge of −1 may not be stable at all, since the state at a charge of −2 may lie lower. The level (−3/−5) takes more than one electron at once (negative U), and there the charge −4 lies 0.10 eV higher with its hole self-trapped (and its self-interaction taken out).", "At a charge of −5, one Sr atom nearby moves 1.0 Å towards the site, and then has 5 O at 2.41 to 2.64 Å, while 3 other Sr atoms move 0.6 to 0.8 Å towards the site. At a charge of −3, one Sr atom nearby moves 1.2 Å towards the site, and then has 5 O at 2.40 to 2.82 Å, while 2 other Sr atoms move 0.6 to 0.8 Å towards the site, and two O have formed a bond of 1.49 Å. At a charge of −1, one O atom nearby moves 1.1 Å, and then has 1 O at 1.49 Å, while 5 other O atoms move 0.6 to 1.0 Å, and 4 atoms have between them formed 2 O–O bonds of 1.49 Å. At a charge of 0, with one unpaired electron and 73% of the atoms' spin on four O, one O atom nearby moves 1.2 Å, and then has 1 O at 1.46 Å, while 3 other O atoms move 0.6 to 1.1 Å, and 4 atoms have between them formed 2 O–O bonds of 1.45 Å. At a charge of +2, with one unpaired electron and 84% of the atoms' spin on three O, one O atom nearby moves 1.7 Å, and then has 2 O at 1.45 Å, while one other O atom moves 1.1 Å, and 5 atoms have between them formed 3 O–O bonds of 1.40 to 1.46 Å.", "At a charge of +1 it or the atoms near it can rearrange, but the best such structure that was found misses being stable by 0.78 eV where it comes nearest: one O atom nearby moves 2.4 Å, into the empty site, and then has 3 O at 1.45 to 1.51 Å.", "The following capture's numbers are only for information, and aren't settled, since one of its two states is never stable. At a charge of −4 the defect can capture an electron from the conduction-band bottom, which frees 3.01 eV. The atoms then move, by 3.6 amu^½ Å in mass-weighted distance, and give 0.98 eV to phonons, so the emission peaks at 2.03 eV. Of that relaxation, 0.35 eV is the correction for the cell's size, mostly for the ions' polarisation beyond it. The motion and its forces are only those within the cell. By the forces that set off that motion, the phonons' mean energy is 53 meV, and so the Huang–Rhys factor is 19. That makes the band 0.54 eV wide at half its height in the cold, and 0.61 eV at 300 K. The two states' parabolas cross 1.0 eV up, which is the classical barrier to capture without light. Any error in HSE06's gap passes into these energies. This capture is at the level (−4/−5), 2.26 eV above the valence-band top and 3.01 eV below the conduction-band bottom. That isn't among the levels above, since the state at a charge of −4 misses being stable by 0.10 eV where it comes nearest. In that state the hole traps itself. 72% of its orbital is on one O, with 10% on one Nd nearby. The O's bond to Nd, of 2.15 Å, lengthens by 0.09 Å, and its 4 bonds to Sr, of 2.41 to 2.79 Å, lengthen by between 0.05 and 0.20 Å.", "At a charge of −1 and −3 at least one starting structure didn't settle, or rearranged the whole cell, and is left out. At a charge of −3 or above, the vacancy's holes can bond the anions around it in many ways. So further starting structures brought those anions together, or moved one towards the empty site. The most promising new structures, if any, were also relaxed in r²SCAN, and count where it finds them clearly lower. A still lower one isn't ruled out. At a charge of −5 the correction for the cell's size is 2.6 eV. It takes the charge as a point, and hasn't been tested here at so high a charge, so what rests on that state is less sure than usual.", "These further numbers aren't settled. A state at a charge of −2 isn't counted, since this method can't put a further, loosely held hole on the same footing as the trapped first one. If it is counted, then by r²SCAN's own states, at +3, +2, +1, 0, −1, −2, −3, −4 and −5, without the trapped one, the metastable (−2/−3) lies 1.70 eV above the valence-band top.", "The closed shell at a charge of +1 came out unstable beside a stable open one, from whose structure it wasn't started. So a lower form or spin of it may have been missed, and its energy and levels aren't settled.", "These numbers aren't settled, and are only for information. The charges that came out stable are +3, +2, 0, −1, −3 and −5. With the Fermi level at the valence-band top, the formation energy came out at 6.57 eV at a charge of +1. Counted from the valence-band top, the runs put the level (+2/0) at 1.61 eV.", "With the Fermi level at the valence-band top, the formation energy is 15.63 eV at a charge of −4. By these runs that charge is never stable.", "O₂ is taken as no richer than at 1000 K and 1 bar, and all else is at 0 K. With the Fermi level less than 1.69 eV below the conduction-band bottom its energy is below zero, so it would form until it had pushed the Fermi level back.", "The size correction reaches 2.6 eV, so the energy at a charge of −5 is less sure. Its structure at a charge of +3 isn't described here, and may differ by bonds that are broken or made. Only the nearest neighbours are listed, so longer bonds may be left out. In such a compound of Ta, HSE06's gap may be too wide as well as too narrow, and the levels' depths err with it. The edges' error also passes into the formation energies of charged states, and of those with a shallow or localised carrier."], "on_the_method": {"known_error": "This sort of defect wasn't checked systematically, but donors' levels deeper than 0.1 eV were 0.4 eV from measured ones on average, and anion vacancies' 0.6 eV; formation energies were 0.5 eV off for Schottky and Frenkel pairs, nearly all in halides, and a like calculation of neutral oxygen vacancies was 0.8 eV off."}}, "run_times": {"this_property": ["Our DFT code, r²SCAN single point (20 atoms, 36 k-points): 9 s on 4 vCPUs (Intel Xeon 6975P-C).", "Our DFT code, HSE06 single point with band energies (20 atoms, 24 k-points, bands at 4 k-points): 97 s on 16 vCPUs (AMD EPYC).", "Our DFT code, r²SCAN single point with band energies (20 atoms, 64 k-points, bands at 4 k-points): 29 s on 4 vCPUs (AMD EPYC).", "Our DFT code, r²SCAN DFPT Γ-point phonons, permittivity and Born charges with their ground state (20 atoms, 36 k-points, 144-point k-mesh for the field's response in a reduced basis): 9.6 min on 16 vCPUs (AMD EPYC).", "pydefect, finite-size charge corrections, 98 runs: 1 to 4 s each on 4 vCPUs, summing to 3.6 min.", "Its runs, timed or not, include those on the perfect crystal, and any on an element, but not those behind its hull of competing phases."]}}